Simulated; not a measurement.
{"formula": "Tl2CuNiF6", "space_group": "P4/mmm", "property": "refractive index and optical absorption", "method": {"name": "r²SCAN+U by independent particles, moved to HSE06's gap, without excitons, local fields, phonons or spin–orbit coupling", "program": "dft", "known_error": "We have no test on magnets, and in our tests on 54 other crystals with direct gaps over 1.2 eV, it missed the refractive index measured below the gap by 3% on average."}, "notes": ["HSE06 can hold up moments and open a false gap in a compound that is really a metal, as many with one d electron or a mixed valence are.", "The onsets share the error of HSE06's gap. In our tests on 44 magnetic insulators of 3d metals, HSE06 missed the measured gap, mostly an edge of absorption, by 0.7 eV on average, and was usually too wide.", "The remaining notes are on the crystal's structure and ground state.", "r²SCAN+U can choose the wrong magnetic order, or give one to a crystal that really has none."], "caution": "Some of these results are doubtful; see the notes after them.", "structure": {"cell": {"a": 4.001, "c": 8.611}, "sites": [["Tl", "2g", 0, 0, 0.2579], ["Cu", "1c", 0.5, 0.5, 0], ["Ni", "1d", 0.5, 0.5, 0.5], ["F", "2e", 0, 0.5, 0.5], ["F", "2f", 0, 0.5, 0], ["F", "2h", 0.5, 0.5, 0.2623]], "relaxed_in": "r²SCAN+U (U = 2.4 eV on Ni)", "starting_structure": "a calculated one, made by putting other elements into a structure from the Materials Project or the Crystallography Open Database and relaxing it with the learned potential PET-OMat"}, "values": {"refractive_index_at_long_wavelengths": 1.88, "electronic_permittivity": 3.52, "refractive_index_at_589_nm": 1.99, "refractive_index_at_589_nm_by_polarisation": {"across c": 2.07, "along c": 1.84}, "birefringence_at_long_wavelengths": 0.12, "birefringence_at_589_nm": 0.229, "abbe_number": null, "onset_of_direct_absorption_at_1_per_μm_eV": 2.19, "onset_above_band_gap_eV": 0.02, "onset_of_direct_absorption_at_10_per_μm_eV": 3.07, "direct_absorption_at_589_nm_per_μm": 0, "efficiency_of_an_ideal_solar_cell_0.5_μm_thick_by_direct_absorption_percent": 16.1}, "ground_state": {"method": "r²SCAN+U", "program": "dft", "energy_above_hull_meV_per_atom": 27, "magnetic_order": "antiferromagnetic", "kind_of_order_is_decided_in_this_method": false}, "notes_on_the_results": {"notes": ["Every transition is moved up by 1.80 eV, which makes the least direct gap 2.17 eV, as in HSE06. That is also its band gap.", "The transition across r²SCAN+U's least direct gap is forbidden or nearly so: its Kane energy 2|p|²/m is under 0.01 eV. No transition at that point up to 3.0 eV higher has a mean Kane energy of 1 eV.", "Some polarisation reaches 1 per μm at 2.18 eV, and at 3.09 eV all of them do, a spread of 0.92 eV. By axis, it is first reached at 2.18 eV across c and 3.09 eV along c. In between, the strongest absorption falls back to 1.4 per μm, at 2.56 eV.", "Up to 9 eV, the mean ε₂, smoothed by 0.1 eV, has peaks of 0.41 at 2.4 eV, 1.5 at 3.2 eV, 1.4 at 4.5 eV and 4.6 at 7.8 eV.", "The mean index rises by 0.0144 from 656 to 486 nm, for an Abbe number of 69.4, which doesn't count, since the crystal absorbs at or near those wavelengths.", "Sunlight (AM1.5G) offers 11.2 mA/cm² above the band gap of 2.17 eV, of which a film 500 nm thick on a mirror, with no reflection at its front, absorbs 9.4. With only the radiative loss of a perfect absorber with that gap, a film's efficiency would be 16.1%. That is as uncertain as the absorption near the edge.", "The shift exceeds the gap that it corrects, so the strength of the absorption near the edge is uncertain. Where that absorption is strong, the index is uncertain too, even at long wavelengths. In a magnet one shift for all transitions is crude, and those within an ion's own shell, which colour many such crystals, are missing. If p, d or f levels of Tl form a band edge, spin–orbit coupling mixes them, which can brighten a weak or forbidden transition, though not one that parity forbids, and can shrink the spread between polarisations.", "The remaining notes are on the crystal's structure and ground state.", "The magnetic order is undecided, since a last start reached a state below the one that is given, and no other orders were tried there.", "The gap depends on the order: in r²SCAN+U and on the same k-points, another state, with a net moment of 1.0 μB per formula unit, has no gap.", "Relaxed from bonds that are long and short in turn from ion to ion, which the starting structure's symmetry forbids, the crystal reaches a state with opposed spins that lies 70 meV per Cu or Ni atom below the state that is given, with a gap of about 1.3 eV. That shifts atoms by up to 0.19 Å, and the gain includes any tilts or other moves that come with it. So it would distort, and the values are the undistorted crystal's.", "The crystal has moments on Cu, which has no U, and in our tests on such compounds the gap in r²SCAN+U was typically a third of HSE06's."]}, "run_times": {"this_property": ["HSE06 single point (20 atoms, 32 k-points, spin-polarised): 35 s on 16 vCPUs (AMD EPYC).", "r²SCAN+U single point with independent-particle optics (20 atoms, 360 k-points, 180-point k-mesh for the optics, 175 bands, k·p interpolation between the k-points, spin-polarised): 96 s on 16 vCPUs (Intel Xeon).", "r²SCAN+U single point with independent-particle optics (20 atoms, 360 k-points, 1 k-point for the optics, 34 empty bands, spin-polarised): 75 s on 16 vCPUs (Intel Xeon).", "Together these used 55 vCPU-minutes."]}}